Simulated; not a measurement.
{"property": "adsorption energy", "adsorbate": "TiF4", "adsorbate_name": "titanium tetrafluoride", "adsorbate_formula": "F4Ti", "surface": "bare NiAl(110)", "series": ["Adsorption of compounds of Ti on bare NiAl(110), changing the ligands", "Adsorption of the compounds MF4 on bare NiAl(110), changing the central atom M", "Adsorption of TiF4 on bare silicides and aluminides, changing the compound"], "definition": "The energy of the slab with one adsorbate, less those of the relaxed clean slab and the free adsorbate, so that a negative one means binding. It has no zero-point, thermal or spin–orbit term.", "method": "Plane-wave PAW DFT, with a dipole correction and Gaussian smearing of 0.2 eV, extrapolated to none. r²SCAN+rVV10 relaxed the slabs at a cutoff of 570 eV with a shifted 2×2 mesh, and their energies are single points with a Γ-centred 3×3 mesh. rev-vdW-DF2 and vdW-DF2 each relaxed the lowest structure and its references again, with no search of its own (so a looser form may be lower in it) and with the slab scaled to its own lattice, at 510 eV (570 for vdW-DF2). The free adsorbate is in a box, at Γ with 0.01 eV of smearing. The DFT code's cutoffs are the middle of a smooth edge, and its single points have its search for lower electronic states. The slab's runs have no spin, and that with the adsorbate was tested for a magnetic state.", "slab": "The slab was cut from the bulk crystal, with 4 atomic layers. The lowest 2 are held at the bulk's places. Its cell has 32 Ni and 32 Al, and one adsorbate on one side, which is 1.08 per nm².", "search": "The learned potential PET-MAD with D3 and another learned potential proposed poses from 208 starts and 48 further moves. DFT took a few steps in 7 trials, and went on to relax 4. The search was for the whole molecule, and didn't look for its reactions, whose products may lie much lower. Starts were put in contact, so a barrier may lie between the gas and a structure here.", "known_errors": "Against 16 measured energies of NH₃ and small organic molecules on Cu, Ag, Au and Pt, r²SCAN+rVV10 failed our check. It missed them by 0.22 eV on average (31% of their mean), always binding too strongly, and changes between like cases by 0.22 eV (42%). The other methods' errors in the energies were 11% in rev-vdW-DF2, 34% in vdW-DF2 and 55% in RPBE (4 cases). None of those adsorbates had F or Ti. Against the RPA on its own structures, on Cu, Ru, Mo and TiN, r²SCAN+rVV10 bound molecules more strongly by 0.42 eV on average (44%, in 38 cases), and atoms and radicals by 0.45 eV (12%, in 17). rev-vdW-DF2 did so by 21% and 13%. In 70 random cases, two searches that were at least as thorough as this one differed by over 0.05 eV in five (by up to 1.2 eV, or about 50%), and in a sixth only one of them found a minimum with the molecule whole. So a lower structure is missed in a few per cent or more. In 25 cases, 1.3 to 2 times the area moved the energy by 0.02 eV on average (1%), and 0.19 at most. On ten metallic faces two more held layers moved CO's and O's energies by 0.06 eV on average (2%), and by 0.13 at most.", "adsorption_energy_eV": {"r²SCAN+rVV10": -1.52, "rev-vdW-DF2": -1.2, "vdW-DF2": -1.0}, "agreement": "The 3 functionals agree on the sign. They span 0.52 eV, or 34% of r²SCAN+rVV10's value.", "log10_of_the_desorption_rate_per_s": {"about": "Only an estimate, which takes the binding energy for the barrier. Its prefactor of 1e16 per second is assumed, and could be off by two or three powers of ten. Each 0.1 eV of error in the energy is about another, and r²SCAN+rVV10 mostly binds too strongly, so the true rate is probably higher, and may lie outside the range. A reaction may come first.", "150 °C": {"r²SCAN+rVV10": -2, "range_over_the_functionals": [-2, 4]}, "300 °C": {"r²SCAN+rVV10": 3, "range_over_the_functionals": [3, 7]}}, "in_r²SCAN+rVV10": {"geometry": {"about": "A bond here is a distance within 0.4 Å of the sum of two covalent radii, or 0.3 Å with H.", "binding": "Its Ti is bonded to 1 Ni of the surface; 3 of its F are each bonded to 1 Al of the surface.", "bonds_to_the_surface": {"adsorbate Ti (which had bonds to 4 F) to surface Ni": {"ang": [2.24], "bond_index_ICOBI": [0.74]}, "adsorbate F (which had bonds to 1 Ti) to surface Al": {"ang": [1.84, 1.88, 1.9], "bond_index_ICOBI": [0.35, 0.33, 0.33]}}, "height_of_its_lowest_F_over_the_outermost_Al_and_Ni_ang": 2.04, "its_most_changed_bonds_free_and_adsorbed_ang": {"Ti–F": [[1.748, 1.998], [1.748, 1.985], [1.748, 1.954], [1.748, 1.773]]}, "largest_move_in_the_slab_but_for_H_ang": {"Al": 0.24}, "shortest_distance_to_its_periodic_images_ang": 5.94}, "parts_of_the_energy_eV": {"straining_the_slab": 0.42, "straining_the_adsorbate": 3.5, "between_its_periodic_images_without_the_slab": 0.01, "joining_the_two_in_those_shapes": -5.45}, "rVV10's_term_within_the_whole_eV": -0.35, "bader_charges_e": {"net_on_the_adsorbate's_atoms": -1.18, "at_its_closest_bonds_before_and_after": {"adsorbate Ti (which had bonds to 4 F)": [2.42, 2.02], "surface Ni": [-1.81, -2.18], "adsorbate F (which had bonds to 1 Ti)": [-0.61, -0.85], "surface Al": [1.51, 1.89]}}, "dipole_of_the_free_adsorbate_debye": 0.0, "work_function_clean_and_covered_eV": [4.87, 4.99], "d_band_centre_of_the_clean_site_from_the_fermi_level_eV": {"Ni": -1.65}, "vibrations": {"about": "Harmonic and unscaled. The slab is fixed but for atoms bonded to the adsorbate (unless 6.5 or more times as heavy as their partner), so some modes are partly the slab's. The zero-point change is with all of it fixed. The adsorbed list has only modes with over 12% of their kinetic energy on the adsorbate. Modes against the surface are rough, and those under 100 cm⁻¹ aren't listed.", "free_per_cm": [801, 798, 798, 707, 214, 213, 213, 188, 188], "adsorbed_per_cm": [713, 502, 481, 450, 383, 352, 343, 320, 272, 257, 254, 249, 243, 224, 221, 206, 189, 175, 152, 134, 120, 115, 112], "change_of_zero_point_energy_on_adsorption_eV": 0.01}, "other_relaxed_structures": [{"binding": "Its Ti is bonded to 1 Ni of the surface; 4 of its F are each bonded to 1 Al of the surface.", "closest_bonds": ["adsorbate Ti (which had bonds to 4 F) to surface Ni, 2.16 Å", "adsorbate F (which had bonds to 1 Ti) to surface Al, 1.91 Å"], "energy_from_the_same_zero_eV": -1.52}, {"binding": "Its Ti is bonded to 1 Ni of the surface; 2 of its F are each bonded to 1 Al of the surface.", "closest_bonds": ["adsorbate Ti (which had bonds to 4 F) to surface Ni, 2.36 Å", "adsorbate F (which had bonds to 1 Ti) to surface Al, 1.83 Å"], "energy_from_the_same_zero_eV": -1.46}, {"binding": "Its Ti is bonded to 2 Ni of the surface; 2 of its F are each bonded to 1 Al of the surface.", "closest_bonds": ["adsorbate Ti (which had bonds to 4 F) to surface Ni, 2.65 Å", "adsorbate F (which had bonds to 1 Ti) to surface Al, 1.84 Å"], "energy_from_the_same_zero_eV": -1.33}], "structure": {"about": "In Å, from the slab's nearest atom, with z along the outward normal.", "cell_ang": [[11.43, 0.0, 0.0], [-5.715, 8.082, 0.0], [0.0, 0.0, 23.0]], "adsorbate": ["Ti 1.50 1.95 1.76", "F 2.81 3.44 1.80", "F 2.87 0.56 1.75", "F 0.30 0.35 1.79", "F 0.34 2.89 2.72"], "nearest_atoms_of_the_slab": ["Al 0.00 0.00 0.00", "Al 2.90 4.06 0.03", "Al 2.94 0.05 -0.07", "Ni 1.35 2.11 -0.46", "Ni 4.44 2.08 -0.48", "Al 0.00 4.13 -0.23", "Ni -1.42 2.07 -0.45", "Ni 1.49 -1.96 -0.43", "Al 5.79 0.03 -0.22", "Ni 4.32 -1.96 -0.42", "Ni -1.42 -2.00 -0.41", "Al 5.78 4.11 -0.21", "Ni 1.49 6.08 -0.42", "Al -2.83 0.04 -0.20"]}}, "as_the_other_functionals_relaxed_it": {"rev-vdW-DF2": {"lattice_longer_by_percent": 0.8, "bond_from_its_Ti_to_Ni_ang": 2.26}, "vdW-DF2": {"lattice_longer_by_percent": 2.8, "bond_from_its_Ti_to_Ni_ang": 2.32}}, "orbital_levels_from_the_vacuum_eV": {"about": "An empty level within 1.2 eV of the vacuum is left out.", "r²SCAN+rVV10": {"free_adsorbate": {"highest_filled": -10.9, "lowest_empty": -3.96}}}, "runs_below": "They are those on the slab with its adsorbate, and any that ran out of memory. The references' had like inputs, and are left out with their warnings. The first steps were stopped after six on purpose, which the DFT code can call a failure.", "run_times": ["relaxations with a learned potential, and not DFT (69 atoms): 27 s on one shared H100.", "search for poses with the learned potential PET-MAD-S 1.6.0 and D3 (69 atoms): 535 s on 16 vCPUs (Intel Xeon).", "r²SCAN+rVV10 first steps from several poses in the DFT code, 2 runs (69 atoms): 221 to 223 s each on 8 vCPUs (AMD EPYC).", "r²SCAN+rVV10 forces at displaced structures, for vibrations, in the DFT code (69 atoms): 1,504 s on 8 vCPUs (AMD EPYC).", "r²SCAN+rVV10 single point, 4 runs (69 atoms): 241 to 1,534 s each on 8 vCPUs (AMD EPYC, Intel Xeon).", "rev-vdW-DF2 relaxation (69 atoms): 84 s on 8 vCPUs (Intel Xeon).", "rev-vdW-DF2 single point (69 atoms): 63 s on 8 vCPUs (Intel Xeon).", "vdW-DF2 relaxation (69 atoms): 75 s on 8 vCPUs (AMD EPYC).", "vdW-DF2 single point (69 atoms): 88 s on 8 vCPUs (Intel Xeon)."]}